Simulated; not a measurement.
{"material": "amorphous SiO₂/largely crystalline HfO₂ with an oxide layer of 50% Rb and 50% Ta", "family": "dipole layers between amorphous silica and largely crystalline hafnia", "design": {"dopant": "Rb", "codopant": "Ta", "share": 50}, "added_cations_1e14_per_cm2": {"Rb": 3.63, "Ta": 3.63}, "method": "Learned potentials made this structure. NEP89 quenched the two films, and PET-MAD relaxed them, and then, with every mass set to 25 u, melted the middle of the stack at 5000 K, held it at 3200 K for 4.5 ps, cooled it to 1400 K in 9 ps and then to 100 K, and relaxed it. r²SCAN at 500 eV (PAW, Γ point, dipole correction) then relaxed it for up to 12 steps, towards 0.12 eV/Å. Atoms tagged 0 stayed where the potentials put them, and those tagged 2 moved as one body. The undoped stacks' and crystalline oxides' values were calculated beforehand in the DFT code, with the same PAW files. A threshold shift is the vacuum step of a blank, which is the same stack with a layer of HfO₂, less this stack's.", "check_against_measurements": "This method missed its check: for six elements, differences between mean shifts were 0.32 V off, where 0.25 was allowed and predicting no change gives 0.44. That supports a large change's direction, and not its size. The other quantities are unchecked. No measured shift was compared for Rb.", "limits": "There is no silicon channel, gate metal or fixed charge, and the layer was put at the interface by hand. The potentials have no explicit long-range electrostatics. PET-MAD's energies favour large dipoles more than r²SCAN's do, so it probably exaggerates differences between layers. The slab's free faces can set its gap. The melt's height is fixed by an assumed volume for each oxide, which the added thickness mostly repeats.", "note": "This is one small glass. Its step scatters from glass to glass by 0.6 to 1.2 V, depending on the layer, so only the mean of many is a prediction. A state's shares are as the DFT code divides it among the atoms, and another division would give other shares.", "zero_of_the_shifts": "The blank only adds HfO₂ to HfO₂, which should shift nothing, yet its vacuum step lies 0.26 ± 0.05 V from that of the stack with no layer, for an unknown cause. So the zero of these shifts is unsure by about that much, and those from the blank were mostly more negative than the measured ones.", "threshold_shift_of_all_cells_V": {"mean": -1.18, "standard_error": 0.084, "cells": 128, "mean_from_the_stack_with_no_layer": -0.916}, "r2SCAN": {"vacuum_step_hafnia_less_silica_eV": 0.138, "slab_gap_eV": 3.758, "highest_filled_state_shares": {"Si": 0.0, "O": 0.96, "Hf": 0.03, "Ta": 0.01, "Rb": 0.0}, "lowest_empty_state_shares": {"Si": 0.15, "O": 0.63, "Hf": 0.01, "Ta": 0.15, "Rb": 0.07}, "threshold_shift_V": -2.07, "largest_force_left_eV_per_angstrom": 0.175, "dopants": {"Rb": {"effective_coordination_number": 5.93, "oxygen_bond_angstrom": 2.96, "share_of_its_oxygens_on_Si": 0.71, "share_of_its_oxygens_on_Hf": 0.25}, "Ta": {"effective_coordination_number": 4.63, "oxygen_bond_angstrom": 1.934, "share_of_its_oxygens_on_Si": 0.24, "share_of_its_oxygens_on_Hf": 0.67}}, "Si_O_Si_bridges": 44, "oxygens_on_one_Si": 9, "O_O_bonds": 0}, "structure_from_the_learned_potentials": {"cell_angstrom": [10.5, 10.5, 30.0], "elements": "Si O O O O Si Si O O O Si O Si O O Si Si O Si Si O O O O O O O Si O O Si O O O O O O O Si O Si Si O O Si O Si O O O O Si O O O O Si O O O Si O O Si O O Si O O Si Si Si O Hf Hf O O O O O O O O Hf O Hf O O O O O Hf O Hf O Hf O O O O O Hf Hf O O Hf Hf O O O O O Hf Hf O O O O Hf Hf O O O O Hf Hf O O O O Hf Hf O O Hf Hf O Hf Hf O O O Hf O O Ta Ta Rb Rb O O O O Ta O Rb Rb O O Ta O O O O", "tags": "00000101101101110010101010110010110000110110010101101101111000011010010022122212111111222121212112212111221211122211112212211211122222211221221111111111111111111111", "positions_angstrom": [[2.89, 8.423, 6.012], [7.888, 6.806, 6.36], [8.286, 2.009, 7.338], [9.665, 8.575, 5.864], [4.387, 8.602, 5.436], [9.012, 0.639, 13.549], [6.776, 9.222, 8.893], [4.169, 3.366, 9.868], [0.57, 4.681, 12.896], [8.072, 8.752, 8.029], [9.608, 8.913, 11.698], [10.092, 2.653, 11.201], [1.938, 3.24, 7.079], [7.242, 0.008, 9.763], [7.986, 8.398, 12.071], [9.556, 6.179, 10.024], [1.843, 8.073, 8.553], [3.144, 2.26, 6.599], [7.087, 8.32, 17.148], [1.388, 6.0, 6.554], [6.063, 1.968, 10.831], [4.971, 0.527, 5.847], [2.188, 8.144, 10.109], [1.742, 9.541, 5.654], [9.012, 5.087, 11.102], [8.966, 5.626, 8.548], [0.431, 7.985, 12.178], [9.7, 3.987, 12.157], [0.643, 9.047, 8.012], [0.4, 2.81, 6.775], [0.182, 1.303, 10.43], [2.182, 4.626, 6.316], [5.601, 7.244, 12.531], [8.038, 0.814, 14.882], [7.006, 9.18, 5.602], [5.868, 2.868, 6.291], [1.496, 6.551, 8.085], [10.315, 5.756, 6.256], [1.394, 7.188, 11.185], [6.254, 8.118, 10.018], [8.16, 8.385, 6.435], [6.816, 0.588, 11.251], [5.609, 5.866, 15.392], [10.125, 0.452, 6.384], [8.85, 5.644, 6.925], [9.393, 7.782, 10.244], [0.329, 9.528, 6.474], [0.678, 6.005, 10.332], [4.987, 1.571, 8.35], [8.643, 4.019, 13.355], [2.53, 6.417, 12.056], [9.874, 1.693, 7.356], [10.295, 10.005, 16.014], [3.301, 4.842, 13.733], [2.157, 7.042, 5.576], [8.273, 4.49, 16.414], [6.431, 8.372, 11.678], [1.851, 1.559, 10.401], [9.625, 9.692, 13.231], [5.635, 9.435, 7.766], [4.702, 1.822, 6.758], [6.578, 3.609, 8.652], [3.113, 8.473, 7.629], [2.138, 4.897, 12.573], [10.205, 10.313, 10.895], [1.97, 3.516, 8.664], [2.572, 2.992, 10.085], [10.328, 1.296, 8.841], [8.047, 4.34, 6.461], [5.528, 2.608, 9.465], [7.188, 3.207, 7.183], [5.518, 9.542, 6.153], [3.443, 2.093, 22.736], [10.442, 0.622, 24.129], [1.598, 7.285, 19.416], [6.938, 2.092, 22.74], [5.188, 4.58, 24.506], [5.194, 7.021, 24.556], [5.129, 9.089, 20.707], [5.194, 9.829, 24.502], [0.042, 8.533, 18.876], [6.868, 7.489, 19.745], [8.647, 5.77, 20.438], [3.262, 9.995, 20.429], [6.634, 0.993, 19.328], [10.446, 4.605, 20.42], [10.44, 4.62, 22.549], [10.437, 7.344, 22.743], [10.448, 9.871, 22.544], [8.821, 8.599, 20.854], [1.695, 9.826, 24.5], [4.884, 7.356, 19.065], [3.44, 4.621, 22.55], [3.331, 4.84, 20.463], [10.441, 2.095, 22.742], [6.714, 5.153, 20.338], [1.616, 8.721, 20.942], [3.441, 7.341, 22.746], [8.689, 4.58, 24.504], [2.024, 1.622, 17.302], [6.945, 7.339, 22.737], [8.392, 2.921, 15.062], [8.896, 7.278, 19.091], [7.147, 3.609, 18.963], [1.695, 1.768, 24.552], [3.444, 0.622, 24.127], [5.27, 2.482, 19.054], [8.687, 7.024, 24.564], [7.875, 9.308, 18.303], [8.655, 0.615, 20.724], [8.878, 3.295, 20.919], [3.447, 9.866, 22.545], [6.941, 5.874, 24.133], [8.689, 3.21, 23.031], [5.192, 3.558, 20.813], [9.784, 0.504, 18.529], [3.18, 8.673, 18.931], [1.503, 0.699, 20.201], [6.94, 0.624, 24.131], [8.69, 8.46, 23.028], [3.839, 1.087, 19.424], [1.688, 4.576, 24.504], [8.695, 9.833, 24.496], [4.947, 6.122, 20.79], [8.623, 2.106, 19.233], [1.69, 8.457, 23.028], [9.954, 1.896, 13.879], [1.728, 3.434, 20.923], [3.186, 6.168, 18.84], [5.189, 1.773, 24.559], [5.19, 3.212, 23.031], [5.194, 8.458, 23.03], [1.685, 7.018, 24.558], [6.941, 9.87, 22.548], [10.436, 5.872, 24.134], [7.103, 9.732, 20.329], [1.622, 5.957, 20.892], [1.692, 3.21, 23.029], [3.438, 5.872, 24.136], [5.798, 5.578, 18.338], [8.689, 1.772, 24.558], [6.942, 4.617, 22.549], [10.326, 10.027, 20.292], [8.489, 1.969, 17.043], [7.985, 0.962, 12.256], [8.799, 0.044, 16.735], [6.437, 4.545, 16.692], [9.09, 6.995, 14.557], [3.841, 2.351, 15.012], [3.579, 7.671, 14.632], [0.089, 3.082, 18.972], [3.297, 3.507, 18.91], [0.062, 6.006, 18.856], [4.538, 6.398, 13.963], [7.588, 9.14, 15.88], [4.727, 6.064, 8.844], [2.387, 9.552, 16.316], [5.293, 3.081, 17.189], [6.475, 3.381, 15.067], [1.869, 2.204, 18.962], [5.513, 8.272, 17.382], [5.858, 9.91, 11.882], [2.41, 3.831, 11.428], [7.974, 6.966, 17.307]]}, "structure_after_r2SCAN": {"cell_angstrom": [10.5, 10.5, 30.0], "elements": "Si O O O O Si Si O O O Si O Si O O Si Si O Si Si O O O O O O O Si O O Si O O O O O O O Si O Si Si O O Si O Si O O O O Si O O O O Si O O O Si O O Si O O Si O O Si Si Si O Hf Hf O O O O O O O O Hf O Hf O O O O O Hf O Hf O Hf O O O O O Hf Hf O O Hf Hf O O O O O Hf Hf O O O O Hf Hf O O O O Hf Hf O O O O Hf Hf O O Hf Hf O Hf Hf O O O Hf O O Ta Ta Rb Rb O O O O Ta O Rb Rb O O Ta O O O O", "tags": "00000101101101110010101010110010110000110110010101101101111000011010010022122212111111222121212112212111221211122211112212211211122222211221221111111111111111111111", "positions_angstrom": [[2.89, 8.423, 6.012], [7.888, 6.806, 6.36], [8.286, 2.009, 7.338], [9.665, 8.575, 5.864], [4.387, 8.602, 5.436], [8.918, 0.536, 13.504], [6.776, 9.222, 8.893], [4.14, 3.318, 9.907], [0.402, 4.617, 12.867], [8.072, 8.752, 8.029], [9.601, 8.861, 11.678], [10.086, 2.561, 11.234], [1.938, 3.24, 7.079], [7.223, 0.035, 9.712], [7.962, 8.397, 12.071], [9.519, 6.126, 10.031], [1.843, 8.073, 8.553], [3.144, 2.26, 6.599], [6.142, 8.051, 16.778], [1.388, 6.0, 6.554], [6.073, 1.982, 10.822], [4.971, 0.527, 5.847], [2.176, 8.106, 10.111], [1.742, 9.541, 5.654], [8.943, 5.001, 11.056], [8.966, 5.626, 8.548], [0.422, 7.924, 12.17], [9.554, 3.886, 12.132], [0.643, 9.047, 8.012], [0.4, 2.81, 6.775], [0.176, 1.234, 10.424], [2.182, 4.626, 6.316], [5.496, 7.235, 12.422], [7.69, 0.514, 14.58], [7.006, 9.18, 5.602], [5.868, 2.868, 6.291], [1.496, 6.551, 8.085], [10.315, 5.756, 6.256], [1.359, 7.143, 11.158], [6.265, 8.129, 10.011], [8.16, 8.385, 6.435], [6.817, 0.592, 11.207], [5.19, 5.66, 15.196], [10.125, 0.452, 6.384], [8.85, 5.644, 6.925], [9.36, 7.724, 10.265], [0.329, 9.528, 6.474], [0.639, 5.954, 10.323], [4.987, 1.571, 8.35], [8.442, 3.823, 13.27], [2.5, 6.311, 11.975], [9.874, 1.693, 7.356], [9.43, 9.267, 15.892], [3.03, 4.765, 13.736], [2.157, 7.042, 5.576], [7.628, 4.157, 16.342], [6.4, 8.376, 11.677], [1.849, 1.487, 10.372], [9.685, 9.684, 13.158], [5.635, 9.435, 7.766], [4.702, 1.822, 6.758], [6.578, 3.609, 8.652], [3.113, 8.473, 7.629], [1.966, 4.819, 12.534], [10.227, 10.22, 10.818], [1.97, 3.516, 8.664], [2.54, 2.936, 10.072], [10.328, 1.296, 8.841], [8.047, 4.34, 6.461], [5.52, 2.612, 9.465], [7.188, 3.207, 7.183], [5.518, 9.542, 6.153], [2.441, 1.674, 22.35], [9.44, 0.203, 23.744], [0.634, 6.884, 19.028], [5.936, 1.673, 22.355], [4.185, 4.161, 24.12], [4.191, 6.602, 24.171], [4.12, 8.69, 20.34], [4.192, 9.41, 24.116], [-0.931, 8.141, 18.546], [5.903, 7.264, 19.356], [7.637, 5.403, 20.043], [2.279, 9.586, 20.043], [5.627, 0.625, 18.964], [9.435, 4.242, 20.035], [9.437, 4.201, 22.163], [9.435, 6.925, 22.358], [9.445, 9.452, 22.159], [7.842, 8.213, 20.488], [0.693, 9.407, 24.114], [3.953, 6.986, 18.7], [2.438, 4.202, 22.165], [2.365, 4.438, 20.07], [9.438, 1.676, 22.357], [5.757, 4.656, 19.994], [0.648, 8.304, 20.559], [2.438, 6.922, 22.361], [7.686, 4.161, 24.119], [0.875, 1.179, 17.026], [5.943, 6.92, 22.352], [7.874, 2.705, 14.97], [7.918, 6.927, 18.736], [6.166, 3.209, 18.483], [0.692, 1.349, 24.167], [2.441, 0.203, 23.742], [4.251, 2.072, 18.58], [7.684, 6.605, 24.178], [6.943, 9.02, 17.929], [7.669, 0.218, 20.374], [7.777, 2.958, 20.525], [2.444, 9.447, 22.16], [5.939, 5.455, 23.747], [7.687, 2.791, 22.646], [4.218, 3.105, 20.375], [8.888, 0.134, 18.224], [2.197, 8.282, 18.535], [0.533, 0.303, 19.944], [5.937, 0.205, 23.746], [7.688, 8.041, 22.643], [2.826, 0.684, 19.008], [0.686, 4.157, 24.119], [7.692, 9.414, 24.111], [4.025, 5.689, 20.402], [7.622, 1.68, 18.901], [0.688, 8.038, 22.643], [9.758, 1.76, 14.093], [0.748, 3.034, 20.534], [2.25, 5.768, 18.475], [4.186, 1.354, 24.173], [4.187, 2.793, 22.645], [4.191, 8.039, 22.644], [0.682, 6.6, 24.173], [5.939, 9.451, 22.162], [9.434, 5.453, 23.749], [6.102, 9.348, 19.968], [0.644, 5.546, 20.493], [0.689, 2.791, 22.643], [2.435, 5.453, 23.75], [4.947, 5.246, 18.004], [7.686, 1.354, 24.172], [5.94, 4.198, 22.164], [9.354, 9.612, 19.967], [7.614, 1.583, 16.766], [8.066, 0.939, 12.114], [7.997, -0.368, 16.429], [5.727, 4.144, 16.471], [8.586, 6.737, 14.554], [2.017, 2.477, 15.051], [3.304, 7.636, 14.423], [-0.919, 2.704, 18.666], [2.285, 3.097, 18.496], [-0.918, 5.618, 18.475], [4.256, 6.356, 13.772], [6.621, 8.921, 15.522], [4.552, 6.102, 9.429], [1.674, 9.301, 15.88], [4.37, 2.775, 16.728], [5.981, 3.113, 14.787], [0.848, 1.786, 18.688], [4.574, 7.964, 17.052], [5.858, 9.926, 11.84], [2.272, 3.781, 11.38], [7.069, 6.715, 16.924]]}, "run_times": ["melt and quench of 2 cells with the learned potential PET-MAD, 64 runs (164 atoms): 2,657 to 6,683 s each on 4 vCPUs (AMD EPYC, Intel Xeon).", "r²SCAN relaxation, 128 runs (164 atoms): 102 to 1,099 s each on 16 vCPUs (AMD EPYC, Intel Xeon).", "HSE06 single point, 4 runs (164 atoms): 450 to 1,037 s each on 16 vCPUs (AMD EPYC, Intel Xeon)."]}